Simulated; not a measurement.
{"formula": "NbCoGe", "space_group": "F-43m", "property": "spin–orbit splittings at the band edges", "method": {"name": "r²SCAN with spin–orbit coupling", "program": "dft", "known_error": "In our tests on 11 semiconductors with no atom heavier than tellurium, r²SCAN's split-off energies were typically 5% under the measured ones (in Carrier and Wei, arXiv:cond-mat/0403409), while its gaps are usually too narrow, and its spin splittings have had only one test against measurement (Sakano et al., arXiv:1205.3005)."}, "notes": ["The bands, and so the gap, were made self-consistent with spin–orbit coupling, with no atom moved.", "The remaining notes are on the crystal's structure and ground state.", "In an intermetallic compound, boride, carbide or silicide of a transition metal, the gap in r²SCAN can be too wide as well as too narrow."], "structure": {"cell": {"a": 5.67}, "sites": [["Nb", "4a", 0, 0, 0], ["Co", "4c", 0.25, 0.25, 0.25], ["Ge", "4b", 0.5, 0.5, 0.5]], "relaxed_in": "r²SCAN", "starting_structure": "a calculated one from the Alexandria database"}, "values": {"r²SCAN_gap_without_the_coupling_eV": 1.34, "r²SCAN_gap_with_the_coupling_eV": 1.3, "valence_top_at": "L", "conduction_bottom_at": "X", "valence_spin_splitting_meV": 0, "valence_spin_splitting_coefficient_α_eV_Å": 0.06, "conduction_spin_splitting_meV": 0, "conduction_spin_splitting_coefficient_α_eV_Å": "under 0.05"}, "ground_state": {"method": "r²SCAN", "program": "dft", "energy_above_hull_meV_per_atom": 0, "magnetic_order": "none"}, "notes_on_the_results": {"notes": ["Without the coupling, neither edge is a threefold level that lies clear of the other bands, so no split-off energy is given.", "Spins at the valence edge: the band's two branches lie within 1 meV of each other. Near L they part by 2αk, with a linear coefficient α of 0.06 eV Å across [1 1 1] and next to nothing along it. The two branches carry next to no spin.", "Spins at the conduction edge: the band's two branches lie within 1 meV of each other. Near X they have no splitting that is linear in k, or one with a coefficient under 0.05 eV Å. The fit gives about 0.036, which is too small to be resolved here."]}, "run_times": {"this_property": ["r²SCAN+SOC single point with band energies (3 atoms, 6×6×6 k-mesh, with a search for the band edges over many further k-points): 8 s on 4 vCPUs (AMD EPYC)."]}}